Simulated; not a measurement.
{"formula": "Ti4Mo3Zn", "space_group": "Pmmm", "property": "plasma frequency and Fermi velocity", "method": {"name": "r²SCAN", "program": "The DFT code and BoltzTraP2 26.3.1", "known_error": "In our tests on 28 metals, its plasma frequencies missed the measured ones by 13% in the median and were mostly too high, most of all in the magnets Fe and FeSn, at 1.7 and 2.6 times the measured."}, "notes": ["BoltzTraP2 interpolated the bands from 1848 irreducible k-points. The sums over the Fermi surface are at 300 K, without spin–orbit coupling. The plasma frequency is Drude's, unscreened. All electrons are taken to have one mean free path λ, which isn't calculated. Correlations that make electrons heavier are left out."], "structure": {"cell": {"a": 3.199, "b": 4.536, "c": 8.625}, "sites": [["Ti", "1a", 0, 0, 0], ["Ti", "1c", 0, 0, 0.5], ["Ti", "2r", 0, 0.5, 0.2397], ["Mo", "1f", 0.5, 0.5, 0], ["Mo", "2s", 0.5, 0, 0.2563], ["Zn", "1h", 0.5, 0.5, 0.5]], "relaxed_in": "r²SCAN", "starting_structure": "a calculated one from the Alexandria database"}, "values": {"plasma_frequency_eV": 4.81, "rms_fermi_velocity_1e5_m_per_s": 3.6, "resistivity_times_mean_free_path_1e-16_ohm_m2": 8.4, "lowest_plasma_frequency_eV": 3.31, "highest_plasma_frequency_eV": 6.33, "resistivity_times_mean_free_path_along_best_axis_1e-16_ohm_m2": 4.95, "resistivity_times_mean_free_path_along_worst_axis_1e-16_ohm_m2": 16.5}, "ground_state": {"method": "r²SCAN", "program": "dft", "energy_above_hull_meV_per_atom": 55, "magnetic_order": "none"}, "notes_on_the_results": {"notes": ["The plasma frequency is 6.33 eV along a, 4.28 along b and 3.31 along c, with a root mean square of 4.81. On their own k-mesh, these sums have 1.07 states per eV and atom at the Fermi level.", "The resistivity times λ is 4.95 × 10⁻¹⁶ Ω m² along a, 10.6 along b and 16.5 along c, with a harmonic mean of 8.40."]}, "run_times": {"this_property": ["r²SCAN single point with band energies (8 atoms, 378 k-points, bands at 112 k-points): 18 s on 4 vCPUs (AMD EPYC).", "r²SCAN single point with band energies, 6 runs (8 atoms, 378 k-points): from 9 s (bands at 320 k-points) to 25 s (bands at 1,848 k-points) on 16 vCPUs (AMD EPYC), summing to 82 s.", "BoltzTraP2, band interpolation and Boltzmann transport, 4 runs (8 atoms, 8 bands): from 4 s (112 irreducible k-points) to 28 s (1,848 irreducible k-points) on 4 vCPUs (AMD EPYC), summing to 47 s.", "Together these used 26 vCPU-minutes."]}}